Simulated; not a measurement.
{"formula": "NiSn(PO4)2", "space_group": "P2_1/m", "property": "effective masses", "method": {"name": "r²SCAN+U without spin–orbit coupling or phonons, as the bare bands' conductivity masses, averaged over each edge's carriers at 300 K", "program": "The DFT code and BoltzTraP2 26.3.1"}, "notes": ["A carrier's mass is the harmonic mean over directions.", "The distance to the next band is the least at one k-point, among the states within 0.1 eV of the edge.", "The moments are held in their order, which a real crystal may have lost at 300 K. Another order, even of nearly the same energy, can halve or double a heavy mass.", "Values are capped at 50 mₑ. A heavier mass is only rough, and the interpolation's noise can make it far too light.", "These masses can depend strongly on the U, and with the same U two codes differed by a quarter in one of our tests. Real carriers in such a crystal may hop as small polarons, which are left out.", "The remaining notes are on the crystal's structure and ground state.", "In our tests on oxides of divalent Mn or Ni, the gap in r²SCAN with a U was mostly too narrow, by up to 1.8 eV.", "r²SCAN+U can choose the wrong magnetic order, or give one to a crystal that really has none."], "caution": "Some of these results are doubtful; see the notes after them.", "structure": {"cell": {"a": 4.856, "b": 5.828, "c": 9.839, "beta": 90.27}, "sites": [["Ni", "2e", 0.0725, 0.25, 0.2253], ["Sn", "2e", 0.4385, 0.25, 0.7258], ["P", "2e", 0.6142, 0.25, 0.4097], ["P", "2e", 0.8739, 0.25, 0.9144], ["O", "2e", 0.1822, 0.25, 0.8834], ["O", "2e", 0.309, 0.25, 0.3888], ["O", "2e", 0.6865, 0.25, 0.5618], ["O", "2e", 0.8291, 0.25, 0.0643], ["O", "4f", 0.2372, 0.5424, 0.6607], ["O", "4f", 0.2764, 0.5466, 0.1621]], "relaxed_in": "r²SCAN+U (U = 2.4 eV on Ni)", "starting_structure": "a calculated one from the Materials Project"}, "values": {"electron_mass_mₑ": 0.6, "electron_masses_by_direction_mₑ": {"along b": 0.44, "at 10° from c": 0.66, "at 10° from the normal to the bc plane": 0.86}, "electron_density_of_states_mass_mₑ": 0.61, "effective_density_of_conduction_states_at_300_K_per_cm3": 1.2e+19, "distance_to_the_next_conduction_band_of_its_spin_eV": 0.67, "hole_mass_mₑ": 26, "hole_masses_by_direction_mₑ": {"at 6° from [101]": 16, "along b": 20, "at 32° from a": "over 50"}, "hole_density_of_states_mass_mₑ": 15, "effective_density_of_valence_states_at_300_K_per_cm3": 1.4e+21, "distance_to_the_next_valence_band_of_its_spin_eV": 0.05}, "ground_state": {"method": "r²SCAN+U", "program": "dft", "energy_above_hull_meV_per_atom": 33, "magnetic_order": "antiferromagnetic"}, "notes_on_the_results": {"notes": ["Holes: 16.2 mₑ at 6° from [101], 20.2 along b and 300 at 32° from a, with a harmonic mean of 26.2. Their density-of-states mass, with all bands and valleys, is 14.7 mₑ. At the edge's own wavevector, the next band of its spin lies 0.10 eV lower. Among the states within 0.1 eV of the edge, that vertical distance falls to about 0.05 eV.", "The magnetic cell is twice as large as the crystal's primitive cell. That folds the bands, so the next band can be the same one, brought from another wavevector."], "on_the_method": {"known_error": "We have no test on magnets or on bands as narrow as its holes', whose masses depend strongly on the functional and the U, and whose real carriers often hop as small polarons."}}, "run_times": {"this_property": ["r²SCAN+U single point with band energies, 10 runs (48 atoms, 64 k-points, spin-polarised): from 36 s (bands at 1 k-point) to 3.2 min (bands at 265 k-points) on 16 vCPUs (AMD EPYC), summing to 21 min.", "BoltzTraP2, band interpolation and Boltzmann transport (48 atoms, 20 bands, 643 irreducible k-points): 32 s on 4 vCPUs (AMD EPYC).", "Together these used 5.7 vCPU-hours."]}}